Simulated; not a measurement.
{"formula": "SrCuF5", "space_group": "C2/c", "property": "orbital make-up of the electronic states", "method": {"name": "r²SCAN, with Löwdin's projections of the states", "program": "our DFT code", "known_error": "In our tests on 61 crystals, our DFT code and VASP agreed within 0.05 eV on a centre and 1 point on a share nine times in ten, but another choice of orbitals often changes a share by 10 to 60% of itself, and typically moves a centre by 0.1 eV, or by 0.3 for an early metal's d and 0.7 for a metal's p."}, "notes": ["Our DFT code projects the states on free atoms' orbitals, made orthogonal by Löwdin's method, and our own script averages over energy, so counts and shares are approximate.", "A shell's centre is the mean energy of the middle 80% of its filled states, over all its element's atoms, and its marks are the means around their 10% and 90% points. Its count includes its share of the bonds, so a formally empty shell has one too.", "What a shell has below the lowest energy that is counted, as in the 2s bands of N, O and F, is left out, so its count can be short.", "Energies are from the valence-band top, and states are counted down to −12 eV. A shell may have gaps between its marks, so its centre is a mean and needn't be a level. Weight in a distant band can pull a mark far out, and the centre too.", "The shares of the highest filled and the lowest empty state are means over any states that are degenerate with them. Those within 0.3 eV can differ, since a flatter band nearby can outweigh that state.", "The rest of the states lies in shells that aren't named, such as most elements' outer s, or in no orbital, as between the atoms. Most metals' empty p shells aren't projected on, so their neighbours' counts and shares take in part of that weight.", "The empty d shell of Sr is projected on for the shares, and not for the counts.", "The d shell of Sr is wide enough to take in part of the neighbours' states, so its weight in the filled states can be too high.", "The remaining notes are on the crystal's structure and ground state.", "r²SCAN can choose the wrong magnetic order, or give one to a crystal that really has none."], "caution": "The crystal's structure or ground state is in some doubt; see the notes after the results.", "structure": {"cell": {"a": 9.237, "b": 6.624, "c": 7.688, "beta": 114.76}, "sites": [["Sr", "4e", 0, 0.4523, 0.25], ["Cu", "4a", 0, 0, 0], ["F", "4e", 0, 0.0559, 0.25], ["F", "8f", 0.0195, 0.2809, -0.0226], ["F", "8f", 0.2183, 0.0291, 0.6127]], "relaxed_in": "r²SCAN", "starting_structure": "a calculated one from the Alexandria database"}, "values": {"filled_shells": {"Cu 3d": {"electrons_per_atom": 8.6, "centre_eV": -3.38, "lower_mark_eV": -5.4, "upper_mark_eV": -0.9}, "F 2p": {"electrons_per_atom": 5.7, "centre_eV": -1.89, "lower_mark_eV": -4.2, "upper_mark_eV": -0.5}}, "shares_within_0.3_eV_of_the_valence_band_top_percent": {"F 2p": 67, "Cu 3d": 28, "Sr 4d": 1, "the rest": 3}, "shares_within_0.3_eV_of_the_conduction_band_bottom_percent": {"Cu 3d": 60, "F 2p": 36, "the rest": 3}, "shares_of_the_highest_filled_state_percent": {"F 2p": 69, "Cu 3d": 27, "Sr 4d": 1, "the rest": 3}, "shares_of_the_lowest_empty_state_percent": {"Cu 3d": 63, "F 2p": 33, "the rest": 3}}, "ground_state": {"method": "r²SCAN", "program": "our DFT code", "energy_above_hull_meV_per_atom": 12, "magnetic_order": "antiferromagnetic"}, "notes_on_the_results": {"notes": ["The remaining notes are on the crystal's structure and ground state.", "The crystal's relaxation moved far from the starting structure.", "Against the structure on which the magnetic orders were first compared, the lowest one's relaxation strains the crystal by up to 19.6% and shifts atoms by up to 0.75 Å.", "Without a U, the gap in r²SCAN of a compound with moments on an open d shell can be several times too narrow."]}, "run_times": {"this_property": ["Our DFT code, r²SCAN single point with density of states, 2 runs (28 atoms, 48 k-points, 504-point k-mesh for the density of states, spin-polarised): 67 to 80 s each on 16 vCPUs (AMD EPYC).", "Of these, the runs added for the analysis of the shells (methods run: r²SCAN) used 18 vCPU-minutes.", "Of these, the runs added for the analysis of the band edges (methods run: r²SCAN) used 21 vCPU-minutes.", "A calculation may also rest on runs that weren't added for it."]}}